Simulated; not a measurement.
{"material": "amorphous SiO₂/largely crystalline HfO₂ with an oxide layer of 75% Ta and 25% Mg", "family": "dipole layers between amorphous silica and largely crystalline hafnia", "design": {"dopant": "Mg", "codopant": "Ta", "share": 75}, "added_cations_1e14_per_cm2": {"Mg": 1.81, "Ta": 5.44}, "method": "Learned potentials made this structure. NEP89 quenched the two films, and PET-MAD relaxed them, and then, with every mass set to 25 u, melted the middle of the stack at 5000 K, held it at 3200 K for 4.5 ps, cooled it to 1400 K in 9 ps and then to 100 K, and relaxed it. r²SCAN at 500 eV (PAW, Γ point, dipole correction) then relaxed it for up to 12 steps, towards 0.12 eV/Å. Atoms tagged 0 stayed where the potentials put them, and those tagged 2 moved as one body. The undoped stacks' and crystalline oxides' values were calculated beforehand in the DFT code, with the same PAW files. A threshold shift is the vacuum step of a blank, which is the same stack with a layer of HfO₂, less this stack's.", "check_against_measurements": "This method missed its check: for six elements, differences between mean shifts were 0.32 V off, where 0.25 was allowed and predicting no change gives 0.44. That supports a large change's direction, and not its size. The other quantities are unchecked.", "limits": "There is no silicon channel, gate metal or fixed charge, and the layer was put at the interface by hand. The potentials have no explicit long-range electrostatics. PET-MAD's energies favour large dipoles more than r²SCAN's do, so it probably exaggerates differences between layers. The slab's free faces can set its gap. The melt's height is fixed by an assumed volume for each oxide, which the added thickness mostly repeats.", "note": "This is one small glass. Its step scatters from glass to glass by 0.6 to 1.2 V, depending on the layer, so only the mean of many is a prediction. A state's shares are as the DFT code divides it among the atoms, and another division would give other shares.", "zero_of_the_shifts": "The blank only adds HfO₂ to HfO₂, which should shift nothing, yet its vacuum step lies 0.26 ± 0.05 V from that of the stack with no layer, for an unknown cause. So the zero of these shifts is unsure by about that much, and those from the blank were mostly more negative than the measured ones. This layer's mean shift is negative from the blank and positive from the stack with no layer, so the calculation doesn't show which way it moves a threshold.", "threshold_shift_of_all_cells_V": {"mean": -0.148, "standard_error": 0.067, "cells": 127, "mean_from_the_stack_with_no_layer": 0.116}, "r2SCAN": {"vacuum_step_hafnia_less_silica_eV": -1.482, "slab_gap_eV": 4.103, "highest_filled_state_shares": {"O": 0.95, "Si": 0.0, "Hf": 0.03, "Ta": 0.01, "Mg": 0.0}, "lowest_empty_state_shares": {"O": 0.37, "Si": 0.0, "Hf": 0.17, "Ta": 0.46, "Mg": 0.0}, "threshold_shift_V": 0.507, "largest_force_left_eV_per_angstrom": 0.097, "dopants": {"Mg": {"effective_coordination_number": 4.68, "oxygen_bond_angstrom": 2.056, "share_of_its_oxygens_on_Si": 0.44, "share_of_its_oxygens_on_Hf": 0.56}, "Ta": {"effective_coordination_number": 4.91, "oxygen_bond_angstrom": 1.926, "share_of_its_oxygens_on_Si": 0.25, "share_of_its_oxygens_on_Hf": 0.68}}, "Si_O_Si_bridges": 42, "oxygens_on_one_Si": 12, "O_O_bonds": 0}, "structure_from_the_learned_potentials": {"cell_angstrom": [10.5, 10.5, 30.0], "elements": "O O O O O O Si O Si Si Si O O O O O Si Si Si O O O O O O Si Si Si O O O Si O O O O Si O O O O Si O O O O Si Si O O Si Si O O Si O O O O O Si Si Si Si O O O Si O O O Si O O Hf O O Hf O Hf O O O Hf O Hf O O O O Hf O Hf Hf Hf Hf O O O O O O Hf O O O Hf O Hf O O O O Hf O O Hf Hf O O O Hf O O Hf O Hf O O O Hf Hf O O O Hf Hf O O O O Hf O O O Ta Mg O Mg O Ta Ta O O Ta Ta O O O O O O O Ta O O O O O", "tags": "1011100110110100010100100110001000010111100100001000111100111110010101012111221222212211122121112112112221111211222212122112211221112212211122211111111111111111111111111", "positions_angstrom": [[7.952, 2.257, 10.499], [5.072, 6.774, 6.729], [6.533, 4.657, 9.445], [0.78, 4.415, 17.508], [5.65, 8.352, 16.782], [7.881, 7.636, 6.392], [1.552, 8.604, 6.734], [6.334, 8.626, 11.174], [4.912, 5.108, 9.651], [4.148, 9.952, 6.567], [7.066, 10.049, 11.223], [5.107, 6.569, 10.335], [2.979, 3.093, 6.636], [3.712, 9.729, 12.995], [3.766, 5.393, 8.459], [9.77, 1.144, 8.823], [4.413, 2.364, 6.868], [6.272, 1.92, 17.866], [8.202, 1.289, 9.227], [4.23, 4.015, 10.65], [1.189, 4.68, 8.218], [5.832, 3.13, 6.56], [0.409, 0.118, 12.676], [2.469, 7.542, 7.599], [9.342, 5.638, 5.67], [0.851, 6.976, 11.705], [4.278, 0.386, 12.028], [9.357, 4.074, 6.117], [6.7, 7.83, 8.583], [0.802, 9.751, 7.598], [1.08, 6.548, 10.156], [0.252, 5.694, 9.079], [4.373, 0.968, 6.019], [9.897, 6.681, 8.078], [2.63, 5.498, 6.136], [7.822, 6.655, 10.508], [3.447, 0.871, 9.021], [8.211, 2.155, 13.254], [0.382, 9.884, 10.183], [6.031, 3.078, 12.33], [10.218, 8.112, 11.899], [7.42, 2.819, 6.839], [1.883, 1.278, 8.837], [0.094, 8.706, 17.229], [0.444, 3.66, 6.029], [4.423, 2.023, 8.456], [1.805, 4.212, 6.761], [0.62, 0.262, 8.837], [5.93, 0.432, 11.999], [3.784, 10.035, 8.159], [9.432, 7.019, 6.538], [6.34, 7.835, 7.006], [1.03, 4.481, 14.631], [9.526, 4.836, 9.741], [6.465, 7.431, 10.127], [0.271, 5.697, 12.446], [8.34, 2.939, 5.431], [7.462, 1.465, 7.773], [3.746, 4.226, 13.261], [3.75, 0.341, 10.505], [4.496, 3.385, 12.129], [7.997, 5.077, 10.241], [10.396, 4.54, 13.473], [3.541, 6.37, 7.184], [8.438, 3.956, 7.515], [7.404, 10.447, 9.692], [2.795, 9.296, 5.861], [7.593, 2.9, 11.977], [5.598, 9.187, 6.441], [8.551, 10.065, 11.89], [0.24, 7.899, 5.995], [10.145, 9.692, 11.621], [7.8, 3.14, 22.55], [8.957, 4.801, 14.151], [2.656, 5.394, 17.485], [6.895, 1.15, 19.187], [7.799, 10.141, 22.551], [3.961, 1.386, 23.048], [8.236, 7.628, 15.774], [1.296, 6.635, 24.143], [7.844, 1.388, 24.508], [10.328, 6.637, 22.749], [10.327, 3.137, 22.751], [2.533, 3.233, 20.481], [2.591, 4.886, 24.519], [1.296, 3.135, 24.143], [0.91, 10.427, 19.585], [3.437, 1.387, 20.81], [8.828, 1.432, 20.885], [7.843, 4.888, 24.506], [6.551, 3.135, 24.138], [0.915, 8.139, 14.63], [9.213, 4.886, 23.035], [10.387, 8.438, 19.236], [9.995, 1.404, 13.896], [2.494, 6.714, 20.467], [0.15, 1.386, 24.564], [6.548, 6.29, 18.6], [3.593, 6.88, 14.756], [5.404, 1.385, 24.569], [9.649, 2.764, 15.574], [4.768, 5.441, 17.006], [1.297, 10.135, 24.144], [0.149, 4.887, 24.565], [2.55, 6.639, 22.562], [3.907, 4.904, 20.909], [7.627, 6.761, 20.382], [8.959, 4.782, 20.887], [6.644, 6.502, 16.58], [10.326, 10.135, 22.752], [9.008, 10.03, 18.872], [0.768, 2.711, 19.908], [5.074, 10.136, 22.756], [6.55, 6.634, 24.137], [2.591, 1.389, 24.52], [5.403, 8.384, 24.568], [10.142, 1.355, 18.963], [9.214, 1.386, 23.036], [3.225, 9.499, 15.636], [2.548, 3.14, 22.56], [7.801, 6.64, 22.55], [7.697, 10.057, 20.372], [9.033, 8.447, 20.913], [2.591, 8.388, 24.517], [3.963, 8.385, 23.046], [5.132, 0.944, 17.217], [10.341, 4.899, 19.279], [5.403, 4.885, 24.568], [7.843, 8.387, 24.505], [2.88, 3.846, 16.092], [2.664, 9.973, 20.437], [7.693, 3.187, 20.351], [0.149, 8.384, 24.565], [5.074, 3.136, 22.756], [6.454, 4.945, 20.602], [6.55, 10.134, 24.138], [9.214, 8.386, 23.035], [1.303, 5.011, 20.664], [3.762, 8.353, 20.997], [8.984, 3.212, 18.855], [5.075, 6.635, 22.754], [3.961, 4.885, 23.047], [2.548, 10.142, 22.561], [8.227, 5.109, 16.883], [1.429, 1.741, 14.699], [4.404, 9.689, 17.03], [2.154, 3.017, 13.397], [0.793, 1.645, 17.382], [4.333, 4.934, 14.989], [3.457, 9.559, 18.582], [5.094, 5.062, 19.18], [9.827, 8.615, 15.594], [3.804, 6.514, 18.927], [8.034, 4.422, 11.718], [7.973, 3.918, 15.559], [1.107, 3.005, 16.112], [9.391, 10.321, 15.088], [6.589, 8.456, 20.208], [5.936, 3.293, 18.759], [7.11, 2.448, 16.592], [6.393, 4.986, 15.092], [3.326, 3.966, 18.72], [3.724, 1.918, 12.424], [2.747, 8.308, 14.026], [2.228, 7.518, 12.353], [1.293, 6.595, 18.66], [0.192, 3.088, 12.758], [1.286, 8.295, 20.655], [9.238, 6.668, 19.123]]}, "structure_after_r2SCAN": {"cell_angstrom": [10.5, 10.5, 30.0], "elements": "O O O O O O Si O Si Si Si O O O O O Si Si Si O O O O O O Si Si Si O O O Si O O O O Si O O O O Si O O O O Si Si O O Si Si O O Si O O O O O Si Si Si Si O O O Si O O O Si O O Hf O O Hf O Hf O O O Hf O Hf O O O O Hf O Hf Hf Hf Hf O O O O O O Hf O O O Hf O Hf O O O O Hf O O Hf Hf O O O Hf O O Hf O Hf O O O Hf Hf O O O Hf Hf O O O O Hf O O O Ta Mg O Mg O Ta Ta O O Ta Ta O O O O O O O Ta O O O O O", "tags": "1011100110110100010100100110001000010111100100001000111100111110010101012111221222212211122121112112112221111211222212122112211221112212211122211111111111111111111111111", "positions_angstrom": [[7.979, 2.271, 10.489], [5.072, 6.774, 6.729], [6.567, 4.697, 9.428], [1.079, 4.689, 17.59], [5.892, 8.556, 16.892], [7.881, 7.636, 6.392], [1.552, 8.604, 6.734], [6.351, 8.642, 11.181], [4.944, 5.135, 9.641], [4.148, 9.952, 6.567], [7.115, 10.048, 11.223], [5.122, 6.592, 10.331], [2.979, 3.093, 6.636], [3.809, 9.851, 13.012], [3.766, 5.393, 8.459], [9.77, 1.144, 8.823], [4.413, 2.364, 6.868], [6.558, 2.138, 18.018], [8.202, 1.289, 9.227], [4.337, 4.043, 10.686], [1.189, 4.68, 8.218], [5.832, 3.13, 6.56], [0.431, 0.221, 12.702], [2.469, 7.542, 7.599], [9.342, 5.638, 5.67], [0.99, 7.056, 11.696], [4.354, 0.479, 12.012], [9.357, 4.074, 6.117], [6.7, 7.83, 8.583], [0.802, 9.751, 7.598], [1.099, 6.589, 10.131], [0.252, 5.694, 9.079], [4.373, 0.968, 6.019], [9.897, 6.681, 8.078], [2.63, 5.498, 6.136], [7.845, 6.682, 10.516], [3.447, 0.871, 9.021], [8.438, 2.17, 13.216], [0.419, 9.922, 10.208], [6.171, 3.064, 12.403], [10.352, 8.175, 11.952], [7.42, 2.819, 6.839], [1.883, 1.278, 8.837], [0.391, 8.88, 17.349], [0.444, 3.66, 6.029], [4.423, 2.023, 8.456], [1.805, 4.212, 6.761], [0.62, 0.262, 8.837], [5.999, 0.477, 11.965], [3.784, 10.035, 8.159], [9.432, 7.019, 6.538], [6.34, 7.835, 7.006], [1.2, 4.675, 14.668], [9.541, 4.834, 9.738], [6.484, 7.449, 10.131], [0.442, 5.759, 12.428], [8.34, 2.939, 5.431], [7.462, 1.465, 7.773], [3.98, 4.317, 13.322], [3.77, 0.386, 10.515], [4.66, 3.447, 12.169], [8.022, 5.106, 10.247], [10.558, 4.668, 13.51], [3.541, 6.37, 7.184], [8.438, 3.956, 7.515], [7.436, 10.436, 9.688], [2.795, 9.296, 5.861], [7.724, 2.911, 11.99], [5.598, 9.187, 6.441], [8.592, 10.035, 11.886], [0.24, 7.899, 5.995], [10.201, 9.746, 11.658], [8.198, 3.421, 22.686], [9.105, 4.926, 14.15], [2.998, 5.602, 17.608], [7.232, 1.409, 19.339], [8.197, 10.422, 22.686], [4.359, 1.668, 23.183], [8.503, 7.839, 15.886], [1.694, 6.916, 24.278], [8.241, 1.67, 24.643], [10.726, 6.918, 22.884], [10.725, 3.418, 22.886], [2.907, 3.504, 20.62], [2.988, 5.167, 24.654], [1.694, 3.416, 24.279], [1.277, 10.736, 19.742], [3.822, 1.66, 20.942], [9.211, 1.716, 21.016], [8.241, 5.169, 24.641], [6.948, 3.416, 24.273], [1.125, 8.308, 14.694], [9.611, 5.168, 23.171], [10.75, 8.727, 19.372], [10.215, 1.557, 13.993], [2.887, 6.991, 20.592], [0.548, 1.667, 24.699], [6.904, 6.542, 18.707], [3.833, 7.016, 14.76], [5.802, 1.666, 24.704], [9.874, 2.98, 15.647], [5.083, 5.646, 17.119], [1.694, 10.416, 24.279], [0.547, 5.168, 24.7], [2.948, 6.92, 22.697], [4.309, 5.157, 21.035], [8.008, 7.029, 20.505], [9.352, 5.051, 21.028], [6.907, 6.725, 16.686], [10.724, 10.417, 22.888], [9.378, 10.312, 19.003], [1.143, 3.035, 19.992], [5.472, 10.417, 22.891], [6.948, 6.916, 24.272], [2.988, 1.67, 24.655], [5.801, 8.666, 24.704], [10.501, 1.641, 19.1], [9.611, 1.667, 23.171], [3.487, 9.611, 15.685], [2.946, 3.422, 22.696], [8.199, 6.921, 22.686], [8.073, 10.336, 20.512], [9.422, 8.737, 21.048], [2.989, 8.669, 24.653], [4.36, 8.667, 23.181], [5.41, 1.143, 17.404], [10.748, 5.158, 19.432], [5.801, 5.167, 24.704], [8.24, 8.668, 24.64], [3.125, 4.116, 16.147], [3.048, 10.246, 20.548], [8.071, 3.469, 20.491], [0.547, 8.666, 24.701], [5.472, 3.417, 22.891], [6.844, 5.22, 20.726], [6.948, 10.416, 24.273], [9.612, 8.667, 23.17], [1.704, 5.286, 20.838], [4.151, 8.636, 21.124], [9.326, 3.498, 18.986], [5.472, 6.916, 22.889], [4.359, 5.166, 23.182], [2.946, 10.423, 22.697], [8.514, 5.339, 16.954], [1.648, 1.959, 14.784], [4.646, 9.893, 17.095], [2.336, 3.191, 13.431], [1.051, 1.922, 17.465], [4.591, 5.116, 15.024], [3.703, 9.738, 18.653], [5.459, 5.314, 19.306], [10.087, 8.811, 15.728], [4.176, 6.754, 19.046], [8.092, 4.449, 11.718], [8.207, 4.125, 15.67], [1.333, 3.277, 16.176], [9.653, 10.523, 15.255], [6.984, 8.725, 20.34], [6.244, 3.536, 18.888], [7.376, 2.654, 16.722], [6.643, 5.202, 15.196], [3.665, 4.201, 18.846], [3.831, 2.01, 12.424], [2.933, 8.418, 14.049], [2.361, 7.601, 12.374], [1.67, 6.807, 18.817], [0.381, 3.21, 12.826], [1.68, 8.577, 20.761], [9.618, 6.938, 19.27]]}, "run_times": ["melt and quench of 2 cells with the learned potential PET-MAD, 64 runs (169 atoms): 2,224 to 4,476 s each on 4 vCPUs (AMD EPYC, Intel Xeon).", "r²SCAN relaxation, 128 runs (169 atoms): 119 to 1,225 s each on 16 vCPUs (AMD EPYC, Intel Xeon).", "HSE06 single point, 4 runs (169 atoms): 440 to 830 s each on 16 vCPUs (AMD EPYC, Intel Xeon)."]}